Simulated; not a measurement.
{"formula": "RbCeCdSe3", "space_group": "Cmcm", "property": "effective masses", "method": {"name": "r²SCAN+rVV10 without spin–orbit coupling or phonons, as the bare bands' conductivity masses, averaged over each edge's carriers at 300 K", "program": "The DFT code and BoltzTraP2 26.3.1"}, "notes": ["A carrier's mass is the harmonic mean over directions.", "The distance to the next band is the least at one k-point, among the states within 0.1 eV of the edge.", "The moments are held in their order, which a real crystal may have lost at 300 K. Another order, even of nearly the same energy, can halve or double a heavy mass.", "Values are capped at 50 mₑ. A heavier mass is only rough, and the interpolation's noise can make it far too light.", "Coordinates of k are in the reciprocal axes of the conventional cell.", "The remaining notes are on the crystal's structure and ground state.", "r²SCAN leaves the 4f electron of trivalent Ce at the Fermi level, which can make an insulator a metal. A partly filled 4f shell has several states in r²SCAN, and a calculation can end in one that is up to 0.1 eV per atom above the lowest.", "r²SCAN+rVV10 can choose the wrong magnetic order, or give one to a crystal that really has none."], "caution": "Some of these results are doubtful; see the notes after them.", "values": {"electron_mass_mₑ": 23, "electron_masses_by_direction_mₑ": {"along a": 9.0, "along c": "over 50", "along b": "over 50"}, "electron_density_of_states_mass_mₑ": 20, "effective_density_of_conduction_states_at_300_K_per_cm3": 2.2e+21, "conduction_bottom_at": "zone-boundary point k = (0.5, 0.5, 0.5)", "distance_to_the_next_conduction_band_of_its_spin_eV": 0.02, "hole_mass_mₑ": "over 50", "hole_masses_by_direction_mₑ": {"along a": 30, "along b": "over 50", "along c": "over 50"}, "hole_density_of_states_mass_mₑ": 21, "effective_density_of_valence_states_at_300_K_per_cm3": 2.4e+21, "valence_top_at": "zone-boundary point k = (0.5, 0.5, 0.5)", "distance_to_the_next_valence_band_of_its_spin_eV": 1.37}, "structure": {"cell": {"a": 4.381, "b": 14.963, "c": 11.404}, "sites": [["Rb", "4c", 0, 0.2547, 0.25], ["Ce", "4a", 0, 0, 0], ["Cd", "4c", 0, 0.5383, 0.25], ["Se", "4c", 0, 0.9326, 0.25], ["Se", "8f", 0, 0.3704, 0.5557]], "relaxed_in": "r²SCAN+rVV10", "starting_structure": "a calculated one from the Open Quantum Materials Database"}, "ground_state": {"method": "r²SCAN+rVV10", "program": "dft", "energy_above_hull_meV_per_atom": 8, "magnetic_order": "antiferromagnetic", "kind_of_order_is_decided_in_this_method": false}, "notes_on_the_results": {"notes": ["Electrons, whose edge lies at the zone-boundary point k = (0.5, 0.5, 0.5): 8.97 mₑ along a, 56 along c and 280 along b, with a harmonic mean of 22.6. Their density-of-states mass, with all bands and valleys, is 19.9 mₑ. At the edge's own wavevector, the next band of its spin lies 0.03 eV higher. Among the states within 0.1 eV of the edge, that vertical distance falls to about 0.02 eV.", "Holes, whose edge lies at the zone-boundary point k = (0.5, 0.5, 0.5): 30.5 mₑ along a, 4300 along b and 6700 along c, with a harmonic mean of 90. Their density-of-states mass, with all bands and valleys, is 21.1 mₑ. At the edge's own wavevector, the next band of its spin lies 1.81 eV lower. Among the states within 0.1 eV of the edge, that vertical distance falls to about 1.37 eV.", "HSE06 puts the conduction bottom at Γ, so the electrons' masses may differ from these.", "HSE06 puts the valence top at Γ, so the holes' masses may differ from these.", "The gap of these bands, 1.02 eV, is well under HSE06's, 2.77, so their edges may be other states than the real ones, or have other shapes.", "The conduction band may be cerium's 4f, which r²SCAN misplaces.", "A check of the slopes at some points suggests that the interpolation makes the electrons about 9% too heavy.", "The remaining notes are on the crystal's structure and ground state.", "The magnetic order is undecided, since the lowest states are too close to rank with confidence.", "The gap depends on the order: in r²SCAN+rVV10 and on the same k-points, another state, with a net moment of 1.0 μB per formula unit, has a gap that is 0.06 eV narrower.", "Beside the open 4f shell of trivalent Ce, the gap in r²SCAN+rVV10 usually opens at the 4f levels, and one of this size was typically a third of HSE06's in our tests."], "on_the_method": {"known_error": "We have no test on magnets or on bands as narrow as its electrons' and holes', whose masses depend strongly on the functional, and whose real carriers often hop as small polarons."}}, "run_times": {"this_property": ["r²SCAN+rVV10 single point with band energies, 6 runs (12 atoms, 120 k-points, spin-polarised): from 43 s (bands at 2 k-points) to 3.8 min (bands at 320 k-points) on 16 vCPUs, summing to 14 min.", "BoltzTraP2, band interpolation and Boltzmann transport (12 atoms, 10 bands, 129 irreducible k-points): 6 s on 4 vCPUs (Intel Xeon).", "Together these used 3.7 vCPU-hours."]}}